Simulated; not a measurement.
{"formula": "SrCuSb", "space_group": "P-6m2", "property": "Mössbauer parameters", "of": {"nucleus": "121Sb"}, "method": {"name": "r²SCAN+rVV10", "program": "dft", "known_error": "In our tests its isomer shifts missed 16 measured ones by 0.5 mm/s on average, and its quadrupole couplings missed 83 measured ones of various elements, three of them Sb's, by 10% in the median."}, "notes": ["The parameters are for atoms at rest. Velocities are for the γ ray of 37.13 keV. The coupling is eQVzz, for the ground level's tabulated quadrupole moment Q of −543 mb (Stone, IAEA, INDC(NDS)-0833, 2021).", "The isomer shift is against InSb, from the density at the nucleus by a straight line that is fitted to the measured shifts of 16 sites. In our tests that line put InSb itself at +0.47 mm/s, and not at zero. How well it ranks similar crystals hasn't been tested.", "Spin–orbit coupling is left out, which can move the gradients at and beside Sb. In our tests it moved some heavy elements' by next to nothing, and Bi's in Bi₂Se₃ by over half."], "caution": "The crystal's structure or ground state is in some doubt; see the notes after the results.", "values": {"sites": {"Sb": {"isomer_shift_mm_per_s": 1.93, "quadrupole_coupling_mm_per_s": 2.69, "Vzz_1e21_V_per_m2": -6.14, "asymmetry": 0, "Vzz_axis": "along c"}}}, "structure": {"cell": {"a": 4.444, "c": 4.551}, "sites": [["Sr", "1a", 0, 0, 0], ["Cu", "1d", "1/3", "2/3", 0.5], ["Sb", "1f", "2/3", "1/3", 0.5]], "relaxed_in": "r²SCAN+rVV10", "starting_structure": "a calculated one from the Alexandria database"}, "ground_state": {"method": "r²SCAN+rVV10", "program": "dft", "energy_above_hull_meV_per_atom": 36, "magnetic_order": "none"}, "notes_on_the_results": {"notes": ["By Löwdin's projections, Sb's valence shell holds 1.49 s and 4.09 p electrons, of which the p orbital along the axis of Vzz holds 1.42 electrons, and the two across it 1.34 each on average. These counts move charge from anions to cations, so they compare only between sites with like neighbours, and to about 0.03 electron. In our tests an imbalance of under 0.2 electron followed the gradient poorly. In a few test crystals an s electron was worth about −19 mm/s of shift, and a p electron +1.", "The remaining notes are on the crystal's structure and ground state.", "The crystal lies 36 meV per atom above another structure of this formula, one from the Materials Project in space group P6_3/mmc."]}, "run_times": {"this_property": ["r²SCAN+rVV10 single point with electric field gradients (3 atoms, 25×25×25 k-mesh): 18 s on 16 vCPUs (AMD EPYC).", "r²SCAN+rVV10 single point with electric field gradients (3 atoms, 6,498 k-points): 25 s on 4 vCPUs (AMD EPYC).", "r²SCAN+rVV10 single point (3 atoms, 15×15×15 k-mesh): 22 s on 4 vCPUs (AMD EPYC).", "Together these used 7.9 vCPU-minutes."]}}